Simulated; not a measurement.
{"formula": "GaAlN2", "space_group": "I-42d", "property": "point defect", "of": {"defect": "O on N's site"}, "method": {"name": "r²SCAN supercell at one k-point, searched from several starting structures in PBEsol, corrected for its size, and set against HSE06's band edges", "program": "VASP 6.6.1, with our DFT code for the band edges and the permittivity, and pydefect 0.10.1 for the correction", "known_error": "Twenty donors' levels were 0.15 eV from measured ones on average, but the seven deeper than 0.1 eV were 0.4 off and the worst 1.4; formation energies were 0.5 eV off for Schottky and Frenkel pairs, nearly all in halides, and a like calculation of neutral oxygen vacancies was 0.8 eV off."}, "notes": ["Charges from +1 to −1 were calculated, in a supercell of 80 atoms whose images lie 9.9 Å apart. There, at one mean-value k-point, away from Γ, VASP relaxed eight defect structures with PBEsol, and then, with r²SCAN, the best at each charge that the defect held. A relaxation stops, often at its first step in the second functional, once it is predicted to gain under 4 meV more in the first or 8 meV in the second, and that gain is counted. One that runs out of steps may have up to 50 meV left. The size correction (after Kumagai and Oba) uses a static permittivity of 8.9.", "The remaining notes are on the crystal's structure and ground state.", "The gap in r²SCAN is typically 20 to 30% too narrow, by our tests."], "caution": "Some of these results are doubtful; see the notes after them.", "structure": {"cell": {"a": 4.432, "c": 8.871}, "sites": [["Ga", "4a", 0, 0, 0], ["Al", "4b", 0, 0, 0.5], ["N", "8d", 0.2626, 0.25, 0.125]], "relaxed_in": "r²SCAN", "starting_structure": "a calculated one from the Alexandria database"}, "values": {"host_band_gap_eV": 4.23, "stable_charges": [1, 0], "further_charges_may_be_stable": true, "transition_levels": [{"charges": "+1/0", "above_valence_band_eV": null, "below_conduction_band_eV": null}], "formation_energy_with_fermi_level_at_valence_band_top_eV": {"+1": -1.84, "0": null, "-1": 6.6}, "formation_energy_with_fermi_level_in_mid_gap_eV": 0.27, "growth_for_these_energies": {"favours_the_defect": "most", "chemical_potentials_from_elements_at_0_K_eV": {"O": -4.21, "N": -1.31}, "in_equilibrium_with": ["the phases into which the crystal would decompose, in its place", "elemental Ga", "solid GaN from the Materials Project", "solid Al₂O₃ from the Materials Project"]}}, "ground_state": {"method": "r²SCAN", "program": "our DFT code", "energy_above_hull_meV_per_atom": 14, "magnetic_order": "none"}, "notes_on_the_results": {"notes": ["Aligned by the mean electrostatic potential, HSE06's valence-band top lies 0.62 eV below r²SCAN's, and its conduction-band bottom 0.17 eV above r²SCAN's, whose gap is 3.43 eV with the supercell's settings. Unless it is said below, a deep level stays put while those edges move, so its depth changes by that edge's shift.", "The level (+1/0) isn't settled: at a charge of 0, the search for a trapped electron found only one that has at most a quarter of its orbital on any one atom, and whose depth this method can't give. Whatever that state's energy, the charges +1 and −1 cross 4.22 eV above the valence-band top and 0.01 eV below the conduction-band bottom, so the donor level is at least that deep. It isn't known whether the defect can turn negative.", "At a charge of +1, it has 2 Al at 1.91 Å and 2 Ga at 2.06 Å, where N had 2 Al at 1.89 Å and 2 Ga at 1.95 Å.", "At a charge of −1 it or the atoms near it can rearrange, but the best such structure that was found misses being stable by 0.03 eV where it comes nearest: it has 2 Al at 1.74 Å, where N had 2 Al at 1.89 Å and 2 Ga at 1.95 Å (of which 2 Ga are now 2.30 Å away), and lies 0.6 Å off the site.", "These energies put the crystal 14 meV per atom above its competing phases of other formulas, which is within the functional's error, so it is taken as level with them, which narrows the chemical potentials' range or fixes them.", "These further numbers aren't settled. A state at a charge of 0 isn't counted, since a carrier might trap itself more deeply. If it is counted, then by r²SCAN's own states, at +1, 0 and −1, (+1/0) lies 0.31 eV inside the conduction band. A carrier in a wide orbital is counted from its band edge there, and moves with it from r²SCAN to HSE06. The energy of an electron in a wide orbital depends on the cell. At its one k-point, the perfect crystal's lowest empty level lies 0.80 eV above the conduction-band bottom. At a charge of 0 the search for a trapped electron found one that is bound by 0.20 eV, but only 20% of it lies on its leading atom. The distortion that traps the electron costs 1.10 eV, so that its light would peak at 2.94 eV.", "These numbers aren't settled, and are only for information. With the Fermi level at the valence-band top, the formation energy came out at 2.34 eV or less at a charge of 0. A bound isn't a run's energy, but that of the next charge with a weakly bound carrier added.", "N₂ and O₂ are taken as no richer than at 1000 K and 1 bar, and all else is at 0 K. With the Fermi level less than 1.84 eV above the valence-band top its energy is below zero, so it would form until it had pushed the Fermi level back.", "Only the nearest neighbours are listed, so longer bonds may be left out. HSE06 often makes so wide a gap too narrow, by a few tenths of an eV or, in the widest, by over 2 eV, so levels may lie further from one edge or both than is given, and one just inside the true gap may be missed. The edges' error also passes into the formation energies of charged states, and of those with a shallow or localised carrier.", "The remaining notes are on the crystal's structure and ground state.", "Another structure of this formula, one from the Materials Project in space group P3m1, lies 6 meV per atom below the crystal."]}, "run_times": {"this_property": ["Our DFT code, r²SCAN single point (8 atoms, 5×5×5 k-mesh): 5 s on 4 vCPUs (AMD EPYC).", "Our DFT code, HSE06 single point with band energies (8 atoms, 75 k-points, bands at 1 k-point): 14 s on 16 vCPUs (AMD EPYC).", "Our DFT code, r²SCAN single point with band energies (8 atoms, 245 k-points, bands at 4 k-points): 5 s on 4 vCPUs (AMD EPYC).", "Our DFT code, r²SCAN DFPT Γ-point phonons, permittivity and Born charges with their ground state (8 atoms, 5×5×5 k-mesh, further k-points of its own for the field's response): 22 s on 4 vCPUs (AMD EPYC).", "pydefect, finite-size charge corrections, 10 runs: 2 to 3 s each on 4 vCPUs, summing to 22 s.", "Its runs, timed or not, include those on the perfect crystal, and any on an element, but not those behind its hull of competing phases."]}}